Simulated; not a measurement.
{"material": "amorphous In₀.₅Mg₀.₅O₀.₇₆N₀.₃₃ on GaN", "family": "amorphous insulators on GaN and silicon carbide", "design": {"channel": "GaN", "host": "Mg", "guest": "In", "share": 0.5, "nitrogen": 0.3}, "what": "one cell of amorphous In₀.₅Mg₀.₅O₀.₇₆N₀.₃₃", "formula": "In31Mg31N21O46", "method": "Quenched from the melt with the learned potential PET-MAD, which also gave the vibrations, and relaxed with its cell in r²SCAN (our DFT code). The gap with vibrations is from one snapshot, so its difference from the gap at rest is noisy. A gap is at Γ. It passes over one filled level for every 20 anions, and up to as many empty ones that are spread over fewer than ten atoms. The optical permittivity is from r²SCAN in VASP.", "check_against_measurements": {"summary": "Barriers for holes were compared with 18 photoemission values from three groups, mostly of simple oxides on GaN. A change of insulator within one group's values was 0.63 eV off, against 1.03 eV for predicting no change, but among the metal oxides alone it was hardly better than predicting no change. Barriers for electrons failed the same check (1.6 eV off, no better than no change), and oxynitrides, the interface's own dipole and the other properties are unchecked.", "properties": {"barrier for holes": {"bar": "missed, with an error in a change of 0.63 eV, where 0.5 was allowed and predicting no change gives 1.03", "least_change_taken_as_resolved": "0.65 eV"}}, "failed": {"barrier for electrons": "an error in a change of 1.63 eV, against a bar of 0.50 and 1.60 for predicting no change"}}, "known_limit": "Against 12 measured cases on GaN and SiC, ten of this method's conduction edges were within about 0.8 eV, as often high as low. MgO's was about 3 eV too low, and that of an oxide of Al and Ti 1.5 eV too high. So a change in the barrier for electrons between insulators was no better than predicting none.", "caveats": ["By our own rule, a cell is partly crystallised if its cations' strongest Bragg peak is over half a perfect crystal's. Glassy ones have 0.15 to 0.4 of it, and some lie between.", "The hybrid's gaps of these glasses can miss those of real films by about 2 eV either way. Silica's is 9.9 eV against a measured 8.9 (Afanas'ev and Stesmans, 2000), and MgO's barriers on GaN are 2.3 eV for holes and 0.1 for electrons, against a measured 1.2 and 2.8 (Supardan and colleagues, 2019)."], "quench_ps": 13.8, "partly_crystallised": false, "density_g_cm3": 5.063, "optical_permittivity_zz": 5.064, "gap_ev": {"r2scan": 0.999, "hse06": 1.696, "dielectric_dependent_pbe0": 2.017, "dielectric_dependent_pbe0_with_vibrations": 1.86}, "cations": {"In": {"anions_around": 4.613, "median_bond_angstrom": 2.164}, "Mg": {"anions_around": 4.387, "median_bond_angstrom": 2.041}}, "largest_force_left_ev_angstrom": 0.293, "structure_from_learned_potential": {"lattice_angstrom": [[12.121, 0.0, 0.0], [0.0, 12.121, 0.0], [0.0, 0.0, 12.121]], "sites_fractional": [["O", 0.5808, 0.9033, 0.7035], ["O", 0.8237, 0.9583, 0.7826], ["N", 0.6537, 0.1418, 0.8289], ["Mg", 0.9917, 0.9714, 0.7927], ["N", 0.4314, 0.9634, 0.4389], ["In", 0.0693, 0.0484, 0.3713], ["N", 0.4527, 0.3888, 0.7442], ["N", 0.5932, 0.8397, 0.9164], ["Mg", 0.3271, 0.6615, 0.9155], ["O", 0.2121, 0.2699, 0.2202], ["O", 0.2961, 0.0598, 0.0765], ["N", 0.6863, 0.6452, 0.7499], ["O", 0.2389, 0.8121, 0.8874], ["N", 0.8494, 0.4922, 0.9738], ["Mg", 0.7934, 0.948, 0.4151], ["O", 0.6751, 0.6583, 0.1243], ["O", 0.0219, 0.6347, 0.4991], ["In", 0.1944, 0.3968, 0.0483], ["O", 0.0658, 0.8944, 0.6683], ["Mg", 0.7339, 0.9868, 0.1536], ["Mg", 0.8105, 0.3466, 0.2845], ["In", 0.5487, 0.0029, 0.8527], ["O", 0.5997, 0.4531, 0.5376], ["Mg", 0.1901, 0.554, 0.5044], ["In", 0.5516, 0.7661, 0.0644], ["In", 0.2091, 0.8071, 0.7147], ["Mg", 0.7499, 0.3816, 0.5091], ["Mg", 0.7893, 0.7625, 0.1776], ["In", 0.8398, 0.6122, 0.8285], ["O", 0.1607, 0.0619, 0.7984], ["N", 0.3155, 0.8007, 0.5835], ["In", 0.4419, 0.3847, 0.5598], ["In", 0.4721, 0.0349, 0.1209], ["In", 0.6961, 0.4897, 0.0553], ["O", 0.2166, 0.5242, 0.9047], ["Mg", 0.3163, 0.3774, 0.2981], ["Mg", 0.3282, 0.7796, 0.175], ["Mg", 0.6625, 0.1753, 0.4862], ["Mg", 0.4775, 0.3475, 0.9595], ["In", 0.5723, 0.99, 0.3441], ["O", 0.4614, 0.8715, 0.1698], ["N", 0.7209, 0.3253, 0.1238], ["O", 0.3825, 0.0608, 0.8613], ["Mg", 0.9538, 0.0018, 0.0632], ["N", 0.9123, 0.4185, 0.4262], ["In", 0.1959, 0.2706, 0.5542], ["Mg", 0.1179, 0.0575, 0.6335], ["N", 0.4658, 0.128, 0.2713], ["Mg", 0.8154, 0.1331, 0.77], ["In", 0.2742, 0.8793, 0.4222], ["In", 0.4785, 0.8722, 0.5705], ["Mg", 0.296, 0.1303, 0.2323], ["O", 0.2722, 0.1108, 0.592], ["N", 0.8465, 0.8753, 0.0715], ["Mg", 0.356, 0.1707, 0.98], ["In", 0.2895, 0.4075, 0.7995], ["In", 0.9951, 0.8039, 0.5356], ["O", 0.9686, 0.1149, 0.7033], ["In", 0.5859, 0.2502, 0.233], ["In", 0.4626, 0.5331, 0.1457], ["O", 0.8334, 0.8462, 0.538], ["O", 0.1373, 0.4255, 0.5832], ["O", 0.5105, 0.6084, 0.2987], ["O", 0.2393, 0.0535, 0.3579], ["Mg", 0.8432, 0.3879, 0.8219], ["In", 0.9017, 0.2969, 0.0483], ["N", 0.7282, 0.5867, 0.4131], ["O", 0.2919, 0.723, 0.3259], ["O", 0.5041, 0.2112, 0.0357], ["Mg", 0.2986, 0.1324, 0.7445], ["In", 0.5635, 0.5196, 0.8105], ["In", 0.683, 0.1853, 0.0009], ["Mg", 0.5639, 0.7584, 0.7786], ["O", 0.2019, 0.2725, 0.7404], ["N", 0.0891, 0.8741, 0.4066], ["O", 0.4365, 0.655, 0.789], ["Mg", 0.0856, 0.1965, 0.152], ["Mg", 0.8737, 0.1305, 0.2508], ["O", 0.6891, 0.3963, 0.7852], ["O", 0.6825, 0.3159, 0.3765], ["In", 0.6009, 0.2651, 0.7171], ["O", 0.0248, 0.0531, 0.1999], ["Mg", 0.9129, 0.1626, 0.5455], ["O", 0.3547, 0.5404, 0.5243], ["O", 0.839, 0.1186, 0.0755], ["Mg", 0.7307, 0.9256, 0.6377], ["Mg", 0.4082, 0.653, 0.4174], ["O", 0.4863, 0.3939, 0.2649], ["O", 0.333, 0.2958, 0.4497], ["Mg", 0.2002, 0.5891, 0.2232], ["N", 0.9497, 0.2811, 0.2235], ["In", 0.062, 0.2117, 0.8373], ["O", 0.07, 0.1638, 0.5093], ["N", 0.7015, 0.8691, 0.2873], ["In", 0.6313, 0.7266, 0.3576], ["N", 0.5382, 0.4938, 0.9872], ["O", 0.5251, 0.2213, 0.567], ["In", 0.0569, 0.3881, 0.3042], ["Mg", 0.2304, 0.9828, 0.9265], ["O", 0.3021, 0.48, 0.1587], ["N", 0.1652, 0.7452, 0.1358], ["O", 0.1864, 0.4869, 0.3541], ["O", 0.1943, 0.6328, 0.6975], ["N", 0.0763, 0.2711, 0.0002], ["O", 0.624, 0.023, 0.0413], ["O", 0.3987, 0.6814, 0.0621], ["O", 0.8985, 0.0719, 0.4057], ["In", 0.7615, 0.8814, 0.9271], ["In", 0.0572, 0.7915, 0.2598], ["O", 0.0547, 0.9525, 0.9475], ["In", 0.0916, 0.7917, 0.9903], ["In", 0.8934, 0.5919, 0.3747], ["O", 0.775, 0.2384, 0.5949], ["In", 0.9746, 0.4755, 0.5828], ["O", 0.6766, 0.0156, 0.5043], ["N", 0.5397, 0.7191, 0.5131], ["N", 0.9259, 0.6774, 0.2271], ["Mg", 0.5925, 0.4737, 0.3673], ["Mg", 0.0906, 0.572, 0.8069], ["O", 0.0809, 0.4921, 0.1485], ["Mg", 0.3569, 0.6441, 0.6477], ["N", 0.9465, 0.4991, 0.7473], ["Mg", 0.3734, 0.1224, 0.4592], ["In", 0.6659, 0.6172, 0.5768], ["O", 0.3205, 0.32, 0.9492], ["O", 0.8832, 0.2436, 0.8703], ["In", 0.9576, 0.5845, 0.0772], ["O", 0.999, 0.6683, 0.9142], ["O", 0.7079, 0.1028, 0.2707]]}, "structure_after_r2scan": {"lattice_angstrom": [[11.873, -0.159, -0.192], [-0.159, 12.441, -0.508], [-0.192, -0.508, 11.889]], "sites_fractional": [["O", 0.574, 0.8971, 0.713], ["O", 0.8206, 0.9482, 0.7626], ["N", 0.6432, 0.1583, 0.8578], ["Mg", 0.9944, 0.9822, 0.7819], ["N", 0.3859, 0.9543, 0.4666], ["In", 0.0615, 0.0549, 0.3725], ["N", 0.4767, 0.3853, 0.7337], ["N", 0.6066, 0.8651, 0.9436], ["Mg", 0.33, 0.6741, 0.9075], ["O", 0.2932, 0.2974, 0.1834], ["O", 0.2536, 0.0817, 0.0694], ["N", 0.6961, 0.6564, 0.7442], ["O", 0.2404, 0.8121, 0.8846], ["N", 0.8727, 0.5336, 0.962], ["Mg", 0.7763, 0.9469, 0.3938], ["O", 0.6519, 0.6579, 0.1381], ["O", 0.9936, 0.6496, 0.5102], ["In", 0.2476, 0.3877, 0.031], ["O", 0.0714, 0.897, 0.6611], ["Mg", 0.6752, 0.0124, 0.1033], ["Mg", 0.8218, 0.3317, 0.2825], ["In", 0.5455, 0.0108, 0.8701], ["O", 0.6325, 0.4572, 0.5391], ["Mg", 0.2473, 0.4572, 0.5053], ["In", 0.5097, 0.8567, 0.0908], ["In", 0.1745, 0.7746, 0.7173], ["Mg", 0.7651, 0.3706, 0.5092], ["Mg", 0.7708, 0.7704, 0.1398], ["In", 0.8626, 0.613, 0.8063], ["O", 0.1567, 0.0788, 0.8035], ["N", 0.2936, 0.7633, 0.5933], ["In", 0.4774, 0.3746, 0.5485], ["In", 0.3326, 0.0403, 0.2155], ["In", 0.7181, 0.5078, 0.0476], ["O", 0.2409, 0.5254, 0.9021], ["Mg", 0.3604, 0.4387, 0.2605], ["Mg", 0.2896, 0.7522, 0.168], ["Mg", 0.6713, 0.1656, 0.4779], ["Mg", 0.5109, 0.3351, 0.9317], ["In", 0.5243, 0.9604, 0.3567], ["O", 0.3784, 0.8833, 0.2121], ["N", 0.7798, 0.3749, 0.1273], ["O", 0.3796, 0.0565, 0.8734], ["Mg", 0.9439, 0.9689, 0.0483], ["N", 0.9002, 0.4344, 0.4135], ["In", 0.1847, 0.2468, 0.5826], ["Mg", 0.166, 0.0295, 0.6406], ["N", 0.4597, 0.1217, 0.3269], ["Mg", 0.811, 0.1079, 0.8438], ["In", 0.2528, 0.8348, 0.4337], ["In", 0.454, 0.856, 0.5856], ["Mg", 0.3376, 0.2473, 0.3325], ["O", 0.2975, 0.1248, 0.632], ["N", 0.8893, 0.8003, 0.0168], ["Mg", 0.4027, 0.154, 0.0222], ["In", 0.3143, 0.4192, 0.7811], ["In", 0.9811, 0.8157, 0.5195], ["O", 0.9411, 0.1264, 0.741], ["In", 0.5701, 0.2286, 0.2462], ["In", 0.4806, 0.5794, 0.1045], ["O", 0.8169, 0.8538, 0.5116], ["O", 0.1033, 0.3722, 0.513], ["O", 0.4878, 0.567, 0.2812], ["O", 0.2024, 0.1281, 0.305], ["Mg", 0.8604, 0.39, 0.8421], ["In", 0.955, 0.3485, 0.0835], ["N", 0.7143, 0.5979, 0.3954], ["O", 0.2773, 0.6982, 0.3195], ["O", 0.5392, 0.258, 0.0734], ["Mg", 0.3019, 0.1689, 0.7956], ["In", 0.5839, 0.522, 0.7986], ["In", 0.7153, 0.234, 0.0247], ["Mg", 0.5685, 0.7633, 0.801], ["O", 0.1833, 0.2989, 0.7536], ["N", 0.0879, 0.8875, 0.4016], ["O", 0.4432, 0.6565, 0.7871], ["Mg", 0.1543, 0.1981, 0.1505], ["Mg", 0.8768, 0.1189, 0.2473], ["O", 0.7035, 0.3948, 0.8072], ["O", 0.6977, 0.285, 0.3732], ["In", 0.6338, 0.2574, 0.7182], ["O", 0.9744, 0.989, 0.209], ["Mg", 0.9095, 0.1472, 0.5775], ["O", 0.3984, 0.5278, 0.5142], ["O", 0.8048, 0.0314, 0.9957], ["Mg", 0.7152, 0.9223, 0.6238], ["Mg", 0.4064, 0.6401, 0.4073], ["O", 0.4768, 0.3576, 0.339], ["O", 0.3197, 0.2985, 0.491], ["Mg", 0.18, 0.5756, 0.2355], ["N", 0.9826, 0.2485, 0.2319], ["In", 0.0575, 0.2184, 0.8511], ["O", 0.0708, 0.1187, 0.5435], ["N", 0.6529, 0.8827, 0.2425], ["In", 0.6304, 0.7187, 0.3207], ["N", 0.5534, 0.4913, 0.972], ["O", 0.5411, 0.2123, 0.5663], ["In", 0.0597, 0.3786, 0.334], ["Mg", 0.2261, 0.9908, 0.9218], ["O", 0.3067, 0.5214, 0.1346], ["N", 0.1224, 0.7244, 0.1187], ["O", 0.2159, 0.4683, 0.3447], ["O", 0.225, 0.5258, 0.6688], ["N", 0.103, 0.2905, 0.0104], ["O", 0.509, 0.0314, 0.0765], ["O", 0.4036, 0.7181, 0.0539], ["O", 0.8782, 0.0782, 0.4073], ["In", 0.7782, 0.8654, 0.9007], ["In", 0.0265, 0.8241, 0.2388], ["O", 0.0551, 0.9499, 0.9342], ["In", 0.0718, 0.7857, 0.9609], ["In", 0.8837, 0.5954, 0.3619], ["O", 0.7771, 0.2398, 0.595], ["In", 0.985, 0.4891, 0.5701], ["O", 0.6573, 0.0087, 0.488], ["N", 0.5387, 0.7372, 0.4831], ["N", 0.8923, 0.71, 0.2426], ["Mg", 0.595, 0.4737, 0.3679], ["Mg", 0.1095, 0.5375, 0.7921], ["O", 0.0345, 0.4953, 0.1905], ["Mg", 0.3582, 0.6225, 0.6447], ["N", 0.9536, 0.4761, 0.7362], ["Mg", 0.4059, 0.1221, 0.5131], ["In", 0.663, 0.6359, 0.5622], ["O", 0.3527, 0.2865, 0.9225], ["O", 0.875, 0.2558, 0.9213], ["In", 0.963, 0.6196, 0.0968], ["O", 0.047, 0.6896, 0.804], ["O", 0.7258, 0.1475, 0.1829]]}, "run_times": ["r²SCAN and HSE06 on the channel's crystal in our DFT code (4 atoms): 11 s on 16 vCPUs (Intel Xeon).", "melt, quench and vibrations of the glass with PET-MAD, 6 runs (129 atoms): 2,759 to 9,481 s each on 4 vCPUs (AMD EPYC).", "r²SCAN relaxation of the glass in our DFT code, with no result, 2 runs: 145 to 755 s each on 16 vCPUs (AMD EPYC).", "r²SCAN relaxation of the glass in our DFT code, 4 runs (129 atoms): 203 to 633 s each on 16 vCPUs (AMD EPYC, Intel Xeon).", "levels of the glass in our DFT code, once with HSE06 and twice with dielectric-dependent PBE0, 4 runs (129 atoms): 451 to 927 s each on 16 vCPUs (AMD EPYC, Intel Xeon).", "melt and quench of the insulator on the channel with PET-MAD, 10 runs (314 atoms): 1,053 to 3,065 s each on 16 vCPUs (AMD EPYC, Intel Xeon).", "r²SCAN relaxation of the stack in our DFT code, 10 runs (404 atoms): 424 to 1,128 s each on 16 vCPUs (AMD EPYC, Intel Xeon)."]}